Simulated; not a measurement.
{"material": "Pnma Cr₃C(010) on Pnma Ni₂Si(101)", "family": "joints between two conductors", "design": {"substrate": "Ni2Si", "film": "Cr3C", "fit": 1}, "method": "One abrupt interface between two stoichiometric slabs in vacuum, at 0 K, with the film strained to the substrate. Indices are on the axes of each space group's standard setting. Each crystal was relaxed beforehand in r²SCAN+rVV10 in VASP. The learned potential PET-MAD ranked its faces and endings, and with D3 chose the arrangement, and but for magnetic metals and some other magnets set the film's thinning and inner displacements and each slab's far face, which DFT holds as they are. r²SCAN+rVV10 in our DFT code (PAW, 480 eV, dipole correction) relaxed up to 6 Å on each side of the interface, and the same atoms of each slab alone, for up to three pairs of endings. The values are those of the pair with the highest work of separation less the cost of its two cuts, which is the potential's less what the bare slabs gain in DFT.", "check_against_measurements": {"summary": "The works were compared with published values for 30 pairs. The 6 pairs of solid elements, whose values rest on estimated surface energies, were 0.27 J/m² off (root mean square), but the 24 of a metal on a carbide, nitride or boride, mostly measured as liquid drops and then raised by 28% (the median by which the solid metals' calculated surface energies exceed their liquids' measured surface tensions), were 1.3 J/m² too high on average, and their differences hardly beat predicting none (1.15 against 1.26 J/m²). The work functions of 41 faces, nearly all of elements, were 0.31 eV off, and 0.11 eV too low on average. Works between other compounds, and the distance, are unchecked. About a fifth of the library was added after this comparison: most of its magnets, ordered alloys and semimetals, every crystal of over 24 atoms, and those with Pr, Nd or a noble gas.", "properties": {"work of separation": {"bar": "missed, with an error in a change of 1.18 J/m², against a bar of 0.45 and 1.44 for predicting no change", "least_change_taken_as_resolved": "1.45 J/m²"}, "contact potential": {"bar": "missed, with an error in a change of 0.41 eV, against a bar of 0.30 and 0.82 for predicting no change", "least_change_taken_as_resolved": "0.45 eV"}}}, "warnings": ["Nothing tests how far the two crystals would react in time, or whether this interface could be grown. Other faces, endings or oxygen contents can give very different values."], "substrate": {"formula": "Ni2Si", "space_group": "Pnma", "lattice_lengths_A": [4.913, 3.698, 6.996], "face": "(101)", "cells_in_the_ending": 1, "outer_planes_before_relaxing": "NiSi, Ni₂Si at 0.7 Å, Ni at 1.2 Å, NiSi at 2.2 Å", "on_the_relaxed_bare_face": "each element's outermost atom lies at a depth of 0.0 Å for Si and 0.2 Å for Ni", "bare_work_function_eV": 5.01}, "film": {"formula": "Cr3C", "space_group": "Pnma", "lattice_lengths_A": [5.187, 6.558, 4.47], "face": "(010)", "cells_in_the_ending": 1, "outer_planes_before_relaxing": "Cr₂, Cr₂ at 0.7 Å, Cr₂C₂ at 2.0 Å", "on_the_relaxed_bare_face": "each element's outermost atom lies at a depth of 0.0 Å for Cr and 2.0 Å for C", "note": "The lattice lengths are the unstrained crystal's, and the bare levels the strained film's.", "bare_work_function_eV": 4.23}, "fit": "4 cells of Cr₃C(010) on 3 of Ni₂Si(101), with [001] along [1-1-1], in 94.8 Å² and 236 atoms; the film is strained by +4.4% and −2.1% in the plane and −1.3% along its normal", "values": {"work_of_separation_J_per_m2": 5.13, "shortest_distance_across_A": 2.25, "contact_potential_eV": -0.78}, "standard_errors": {"work_of_separation_J_per_m2": 0.01, "contact_potential_eV": 0.02, "shortest_distance_across_A": 0.02}, "definitions": {"work_of_separation_J_per_m2": "The energy to part the interface into two relaxed slabs, with the film still strained.", "shortest_distance_across_A": "The shortest distance between an atom of the substrate and one of the film.", "contact_potential_eV": "The film's work function less the substrate's, on the bare faces that join.", "standard_errors": "Rough allowances for tied endings, a field in a slab, charge in r²SCAN's bands or a semimetal's gap on the k-mesh. They aren't statistical, and leave out the method's own error."}, "search": ["the learned potential PET-MAD, with D3's dispersion, relaxed 126 placings of 9 pairs of endings, and has a work of separation of 5.46 J/m² for this one", "Ni₂Si ends, before relaxing and in one cell of its face, in NiSi, Ni₂Si at 0.7 Å, Ni at 1.2 Å, NiSi at 2.2 Å", "Cr₃C ends, before relaxing and in one cell of its face, in Cr₂, Cr₂ at 0.7 Å, Cr₂C₂ at 2.0 Å"], "other_endings": ["in the same DFT with Ni₂Si ending in NiSi, Ni₂ at 0.5 Å, NiSi at 1.0 Å, NiSi at 2.1 Å, which ranks 0.05 J/m² behind: contact potential −0.74 eV and work of separation 5.10 J/m², with a bare work function of 4.97 eV for Ni₂Si and Cr–Ni nearest across (its joined cell's furthest atom, of Si, moved 1.43 Å; less sure, for a rearranged joined cell)", "in the same DFT with Ni₂Si ending in Ni₂Si, NiSi at 0.8 Å, NiSi at 1.8 Å, Ni₂Si at 2.4 Å, which ranks 0.48 J/m² behind: contact potential −0.53 eV and work of separation 4.85 J/m², with a bare work function of 4.76 eV for Ni₂Si and Cr–Si nearest across (its joined cell's furthest atom, of Si, moved 0.61 Å)", "another pair of endings ties with the first, in this ranking or in the potential's alone, so its values could have come first"], "bonding": "shortest distance across 2.25 Å (Cr–Ni, the film's atom first); contacts within 1.17 times their covalent radii and 0.7 Å of both atoms' shortest: Cr–Ni 38.0 per nm² at 2.25–2.96 Å, Cr–Si 21.1 per nm² at 2.33–2.88 Å", "structure": {"cell_A": [[3.698, 8.549, 0.0], [-11.094, 0.0, 0.0], [0.0, 0.0, 38.4]], "symbols": "Si Ni Ni Ni Si Ni Ni Si Ni Ni Ni Si Si Ni Ni Ni Si Ni Ni Si Ni Ni Ni Si Si Ni Ni Ni Si Ni Ni Si Ni Ni Ni Si Si Ni Ni Ni Si Ni Ni Si Ni Ni Ni Si Si Ni Ni Ni Si Ni Ni Si Ni Ni Ni Si Si Ni Ni Ni Si Ni Ni Si Ni Ni Ni Si Si Ni Ni Ni Si Ni Ni Si Ni Ni Ni Si Si Ni Ni Ni Si Ni Ni Si Ni Ni Ni Si Si Ni Ni Ni Si Ni Ni Si Ni Ni Ni Si Cr Cr C C Cr Cr Cr Cr Cr Cr C C Cr Cr Cr Cr Cr Cr C C Cr Cr Cr Cr Cr Cr C C Cr Cr Cr Cr Cr Cr C C Cr Cr Cr Cr Cr Cr C C Cr Cr Cr Cr Cr Cr C C Cr Cr Cr Cr Cr Cr C C Cr Cr Cr Cr Cr Cr C C Cr Cr Cr Cr Cr Cr C C Cr Cr Cr Cr Cr Cr C C Cr Cr Cr Cr Cr Cr C C Cr Cr Cr Cr Cr Cr C C Cr Cr Cr Cr Cr Cr C C Cr Cr Cr Cr Cr Cr C C Cr Cr Cr Cr Cr Cr C C Cr Cr Cr Cr", "substrate_atoms": 108, "positions_from_the_learned_potential_A": [[-6.47, 2.95, 7.3], [-4.62, 1.34, 7.58], [-6.47, 5.24, 7.9], [-4.62, 7.26, 7.87], [-6.47, 8.53, 7.93], [-4.62, 3.58, 8.44], [-6.47, 1.87, 9.34], [-4.62, 5.61, 9.39], [-6.47, 6.95, 9.7], [-4.62, 0.25, 9.81], [-6.47, 4.3, 10.19], [-4.62, 2.56, 10.49], [-6.47, 0.14, 11.18], [-4.62, 6.95, 11.46], [-6.47, 2.44, 11.86], [-4.62, 4.38, 11.9], [-6.47, 5.72, 12.07], [-4.62, 0.79, 12.36], [-6.48, 7.7, 13.26], [-4.63, 2.78, 13.51], [-6.51, 4.13, 13.71], [-4.6, 6.01, 13.74], [-6.42, 1.53, 14.16], [-4.61, 8.32, 14.43], [-6.51, 5.99, 15.06], [-4.74, 4.11, 15.39], [-6.48, 8.36, 15.83], [-4.64, 1.38, 16.04], [-6.43, 2.74, 16.25], [-4.66, 6.56, 16.16], [-6.47, 4.85, 17.04], [-4.52, 8.49, 17.27], [-6.5, 1.24, 18.09], [-4.7, 3.19, 17.79], [-6.33, 7.15, 17.91], [-4.78, 5.52, 18.4], [-2.77, 2.95, 7.3], [-0.92, 1.34, 7.58], [-2.77, 5.24, 7.9], [-0.92, 7.26, 7.87], [-2.77, 8.53, 7.93], [-0.92, 3.58, 8.44], [-2.77, 1.87, 9.34], [-0.92, 5.61, 9.39], [-2.77, 6.95, 9.7], [-0.93, 0.25, 9.81], [-2.77, 4.3, 10.19], [-0.92, 2.56, 10.49], [-2.77, 0.14, 11.18], [-0.93, 6.95, 11.46], [-2.78, 2.44, 11.86], [-0.92, 4.38, 11.9], [-2.77, 5.72, 12.07], [-0.92, 0.79, 12.36], [-2.74, 7.69, 13.25], [-0.94, 2.77, 13.58], [-2.76, 4.13, 13.79], [-0.87, 6.02, 13.82], [-2.84, 1.49, 14.14], [-0.88, 8.31, 14.46], [-2.7, 6.04, 15.11], [-0.92, 4.2, 15.63], [-2.75, 8.26, 15.79], [-0.98, 1.7, 15.78], [-2.89, 2.91, 16.03], [-0.85, 6.58, 16.54], [-3.07, 4.92, 17.02], [-0.79, 8.35, 18.04], [-2.85, 1.4, 17.69], [-0.53, 2.62, 18.11], [-2.78, 7.2, 17.95], [-1.17, 4.7, 18.0], [0.93, 2.95, 7.3], [-8.32, 1.34, 7.58], [0.93, 5.24, 7.9], [2.78, 7.26, 7.87], [0.93, 8.53, 7.93], [-8.32, 3.58, 8.44], [-10.17, 1.87, 9.34], [-8.32, 5.61, 9.39], [0.93, 6.95, 9.7], [-8.32, 0.25, 9.81], [0.93, 4.3, 10.19], [-8.32, 2.56, 10.49], [-10.17, 0.14, 11.18], [2.77, 6.95, 11.46], [0.92, 2.44, 11.86], [-8.32, 4.38, 11.9], [0.93, 5.72, 12.07], [-8.32, 0.79, 12.36], [0.94, 7.69, 13.24], [-8.33, 2.76, 13.57], [0.9, 4.14, 13.76], [-8.37, 6.04, 13.78], [-10.19, 1.54, 14.13], [2.76, 8.34, 14.47], [0.95, 5.92, 15.24], [-8.37, 4.17, 15.47], [0.97, 8.22, 15.88], [-8.32, 1.62, 15.78], [0.96, 2.81, 16.34], [2.83, 6.62, 16.36], [1.0, 4.94, 17.33], [-0.72, 0.28, 17.5], [-9.73, 1.17, 18.28], [-8.2, 3.12, 17.76], [1.4, 7.43, 18.28], [-8.12, 5.47, 18.44], [-9.36, 1.25, 31.1], [-0.21, 3.15, 31.09], [1.63, 5.46, 31.07], [-1.46, 4.7, 31.07], [-0.07, 5.64, 30.14], [-9.2, 3.76, 30.15], [0.34, 1.95, 29.21], [-1.66, 3.78, 29.21], [-1.41, 6.22, 28.06], [0.59, 4.42, 28.06], [-1.29, 2.17, 28.01], [-9.36, 2.76, 28.0], [-1.61, 3.8, 26.77], [0.33, 1.91, 26.77], [-9.19, 3.77, 26.03], [-0.04, 5.65, 26.03], [-9.4, 1.37, 24.78], [-0.29, 3.18, 24.78], [1.56, 5.37, 24.78], [-1.45, 4.84, 24.78], [-0.05, 5.67, 23.58], [-9.15, 3.78, 23.54], [0.36, 1.94, 22.81], [-1.61, 3.82, 22.79], [-1.42, 6.23, 21.58], [0.58, 4.46, 21.5], [-1.27, 2.19, 21.62], [-9.36, 2.77, 21.55], [-1.47, 3.8, 20.31], [0.33, 1.91, 20.41], [1.45, 3.71, 19.55], [-0.19, 6.12, 19.59], [-1.04, 7.66, 31.1], [-6.69, 1.02, 31.09], [-4.84, 3.32, 31.07], [-7.93, 2.56, 31.07], [-6.54, 3.51, 30.14], [-4.58, 1.62, 30.15], [-2.44, 8.36, 29.21], [-8.13, 1.64, 29.21], [-7.88, 4.08, 28.06], [-5.88, 2.28, 28.06], [-7.76, 0.03, 28.01], [-4.74, 0.62, 28.0], [-8.09, 1.66, 26.77], [-2.45, 8.32, 26.77], [-4.57, 1.63, 26.03], [-6.51, 3.52, 26.03], [-1.08, 7.78, 24.78], [-6.76, 1.04, 24.78], [-4.91, 3.24, 24.78], [-7.92, 2.71, 24.78], [-6.53, 3.54, 23.53], [-4.56, 1.65, 23.56], [-2.44, 8.34, 22.75], [-8.08, 1.7, 22.72], [-7.89, 4.11, 21.4], [-5.92, 2.28, 21.49], [-7.66, 0.14, 21.48], [-4.74, 0.65, 21.6], [-8.12, 1.75, 20.19], [-2.32, 8.27, 20.24], [-4.64, 1.69, 19.67], [-6.57, 3.58, 19.52], [-7.51, 5.53, 31.1], [1.63, 7.43, 31.09], [-0.21, 1.18, 31.07], [-3.31, 0.42, 31.07], [-1.92, 1.37, 30.14], [-7.35, 8.04, 30.15], [2.19, 6.23, 29.21], [0.19, 8.05, 29.21], [-3.26, 1.94, 28.06], [-1.26, 0.14, 28.06], [0.56, 6.44, 28.01], [-7.51, 7.03, 28.0], [0.23, 8.07, 26.77], [2.18, 6.18, 26.77], [-7.34, 8.04, 26.03], [-1.88, 1.38, 26.03], [-7.56, 5.64, 24.78], [1.56, 7.45, 24.78], [-0.29, 1.1, 24.78], [-3.29, 0.57, 24.78], [-1.9, 1.42, 23.59], [-7.29, 8.06, 23.57], [2.19, 6.2, 22.82], [0.22, 8.12, 22.81], [-3.24, 2.0, 21.51], [-1.24, 0.16, 21.67], [0.52, 6.5, 21.66], [-7.5, 7.02, 21.61], [0.26, 8.17, 20.42], [2.09, 6.24, 20.45], [-7.53, 7.95, 19.71], [-1.79, 1.22, 19.72], [-2.89, 3.39, 31.1], [-4.84, 5.29, 31.09], [-2.99, 7.59, 31.07], [-6.08, 6.83, 31.07], [-4.69, 7.78, 30.14], [-2.73, 5.9, 30.15], [-4.29, 4.09, 29.21], [-6.28, 5.91, 29.21], [-6.03, 8.35, 28.06], [-4.03, 6.56, 28.06], [-5.91, 4.3, 28.01], [-2.89, 4.9, 28.0], [-6.24, 5.94, 26.77], [-4.3, 4.05, 26.77], [-2.72, 5.91, 26.03], [-4.66, 7.79, 26.03], [-2.93, 3.5, 24.78], [-4.91, 5.31, 24.78], [-3.06, 7.51, 24.78], [-6.07, 6.98, 24.78], [-4.67, 7.8, 23.54], [-2.72, 5.91, 23.56], [-4.3, 4.05, 22.76], [-6.24, 5.95, 22.74], [-5.98, 8.38, 21.5], [-4.02, 6.57, 21.51], [-5.9, 4.34, 21.51], [-2.87, 4.83, 21.59], [-6.32, 5.95, 20.28], [-4.28, 4.07, 20.32], [-2.74, 5.64, 19.66], [-4.58, 7.88, 19.61]], "relaxed_positions_A": [[-6.47, 2.95, 7.3], [-4.62, 1.34, 7.58], [-6.47, 5.24, 7.9], [-4.62, 7.26, 7.87], [-6.47, 8.53, 7.93], [-4.62, 3.58, 8.44], [-6.47, 1.87, 9.34], [-4.62, 5.61, 9.39], [-6.47, 6.95, 9.7], [-4.62, 0.25, 9.81], [-6.47, 4.3, 10.19], [-4.62, 2.56, 10.49], [-6.47, 0.14, 11.18], [-4.62, 6.95, 11.46], [-6.47, 2.44, 11.86], [-4.62, 4.38, 11.9], [-6.47, 5.72, 12.07], [-4.62, 0.79, 12.36], [-6.49, 7.7, 13.26], [-4.62, 2.79, 13.46], [-6.51, 4.14, 13.7], [-4.6, 6.02, 13.77], [-6.39, 1.57, 14.24], [-4.62, 8.33, 14.43], [-6.52, 5.94, 15.08], [-4.71, 4.01, 15.39], [-6.49, 8.31, 15.87], [-4.65, 1.25, 16.18], [-6.41, 2.7, 16.35], [-4.68, 6.49, 16.2], [-6.44, 4.83, 17.06], [-4.54, 8.41, 17.3], [-6.55, 1.2, 18.16], [-4.68, 3.11, 17.87], [-6.37, 7.16, 18.0], [-4.81, 5.51, 18.47], [-2.77, 2.95, 7.3], [-0.92, 1.34, 7.58], [-2.77, 5.24, 7.9], [-0.92, 7.26, 7.87], [-2.77, 8.53, 7.93], [-0.92, 3.58, 8.44], [-2.77, 1.87, 9.34], [-0.92, 5.61, 9.39], [-2.77, 6.95, 9.7], [-0.93, 0.25, 9.81], [-2.77, 4.3, 10.19], [-0.92, 2.56, 10.49], [-2.77, 0.14, 11.18], [-0.93, 6.95, 11.46], [-2.78, 2.44, 11.86], [-0.92, 4.38, 11.9], [-2.77, 5.72, 12.07], [-0.92, 0.79, 12.36], [-2.75, 7.7, 13.25], [-0.94, 2.76, 13.59], [-2.75, 4.14, 13.76], [-0.86, 6.05, 13.87], [-2.86, 1.54, 14.23], [-0.9, 8.35, 14.45], [-2.71, 5.92, 15.18], [-0.97, 4.14, 15.66], [-2.78, 8.14, 15.79], [-1.0, 1.63, 15.88], [-2.9, 2.81, 16.22], [-0.87, 6.51, 16.6], [-3.11, 4.86, 17.12], [-0.84, 8.26, 18.1], [-2.82, 1.21, 17.79], [-0.4, 2.69, 18.17], [-2.83, 7.14, 18.01], [-1.2, 4.71, 18.1], [0.93, 2.95, 7.3], [-8.32, 1.34, 7.58], [0.93, 5.24, 7.9], [2.78, 7.26, 7.87], [0.93, 8.53, 7.93], [-8.32, 3.58, 8.44], [-10.17, 1.87, 9.34], [-8.32, 5.61, 9.39], [0.93, 6.95, 9.7], [-8.32, 0.25, 9.81], [0.93, 4.3, 10.19], [-8.32, 2.56, 10.49], [-10.17, 0.14, 11.18], [2.77, 6.95, 11.46], [0.92, 2.44, 11.86], [-8.32, 4.38, 11.9], [0.93, 5.72, 12.07], [-8.32, 0.79, 12.36], [0.93, 7.72, 13.23], [-8.32, 2.76, 13.55], [0.89, 4.14, 13.76], [-8.4, 6.05, 13.82], [-10.18, 1.58, 14.22], [2.76, 8.37, 14.46], [0.94, 5.78, 15.35], [-8.35, 4.1, 15.48], [0.95, 8.12, 15.85], [-8.28, 1.56, 15.86], [0.98, 2.76, 16.35], [2.83, 6.58, 16.37], [0.99, 4.86, 17.45], [-0.67, 0.31, 17.65], [-9.64, 1.19, 18.35], [-8.18, 3.15, 17.82], [1.42, 7.32, 18.27], [-8.08, 5.44, 18.48], [-9.29, 1.23, 31.22], [-0.15, 3.13, 31.22], [1.7, 5.43, 31.2], [-1.39, 4.67, 31.2], [-0.0, 5.62, 30.26], [-9.13, 3.74, 30.28], [0.4, 1.93, 29.34], [-1.59, 3.75, 29.34], [-1.34, 6.19, 28.19], [0.66, 4.39, 28.19], [-1.22, 2.14, 28.13], [-9.29, 2.73, 28.13], [-1.55, 3.77, 26.89], [0.39, 1.89, 26.9], [-9.12, 3.75, 26.16], [0.03, 5.63, 26.15], [-9.34, 1.34, 24.9], [-0.23, 3.15, 24.9], [1.62, 5.35, 24.91], [-1.38, 4.82, 24.9], [0.01, 5.62, 23.68], [-9.08, 3.76, 23.65], [0.42, 1.92, 22.91], [-1.56, 3.81, 22.9], [-1.37, 6.24, 21.68], [0.63, 4.45, 21.61], [-1.21, 2.19, 21.76], [-9.31, 2.74, 21.65], [-1.41, 3.8, 20.43], [0.36, 1.83, 20.48], [1.53, 3.68, 19.69], [-0.17, 6.12, 19.7], [-0.97, 7.64, 31.22], [-6.62, 0.99, 31.22], [-4.77, 3.3, 31.2], [-7.86, 2.54, 31.2], [-6.47, 3.48, 30.26], [-4.51, 1.6, 30.28], [-2.37, 8.34, 29.34], [-8.06, 1.61, 29.34], [-7.82, 4.06, 28.19], [-5.82, 2.26, 28.19], [-7.7, 0.01, 28.13], [-4.67, 0.6, 28.13], [-8.02, 1.64, 26.89], [-2.38, 8.3, 26.9], [-4.5, 1.61, 26.16], [-6.44, 3.49, 26.15], [-1.02, 7.75, 24.9], [-6.7, 1.02, 24.9], [-4.85, 3.21, 24.91], [-7.85, 2.68, 24.9], [-6.46, 3.49, 23.65], [-4.5, 1.63, 23.67], [-2.38, 8.34, 22.85], [-8.04, 1.66, 22.84], [-7.83, 4.08, 21.56], [-5.84, 2.29, 21.63], [-7.63, 0.11, 21.59], [-4.69, 0.59, 21.67], [-8.06, 1.73, 20.3], [-2.33, 8.26, 20.31], [-4.7, 1.59, 19.74], [-6.49, 3.62, 19.6], [-7.44, 5.5, 31.22], [1.7, 7.41, 31.22], [-0.15, 1.16, 31.2], [-3.24, 0.4, 31.2], [-1.85, 1.34, 30.26], [-7.29, 8.01, 30.28], [2.25, 6.2, 29.34], [0.26, 8.03, 29.34], [-3.19, 1.92, 28.19], [-1.19, 0.12, 28.19], [0.63, 6.42, 28.13], [-7.44, 7.01, 28.13], [0.3, 8.05, 26.89], [2.24, 6.16, 26.9], [-7.27, 8.02, 26.16], [-1.82, 1.36, 26.15], [-7.49, 5.62, 24.9], [1.62, 7.43, 24.9], [-0.23, 1.08, 24.91], [-3.23, 0.54, 24.9], [-1.84, 1.36, 23.69], [-7.23, 8.04, 23.67], [2.23, 6.19, 22.94], [0.26, 8.09, 22.89], [-3.2, 1.99, 21.67], [-1.22, 0.15, 21.73], [0.59, 6.49, 21.74], [-7.48, 6.98, 21.7], [0.34, 8.17, 20.43], [2.13, 6.17, 20.51], [-7.66, 7.95, 19.82], [-1.9, 1.63, 19.8], [-2.82, 3.37, 31.22], [-4.77, 5.27, 31.22], [-2.92, 7.57, 31.2], [-6.01, 6.81, 31.2], [-4.62, 7.76, 30.26], [-2.66, 5.87, 30.28], [-4.22, 4.06, 29.34], [-6.21, 5.89, 29.34], [-5.97, 8.33, 28.19], [-3.97, 6.53, 28.19], [-5.85, 4.28, 28.13], [-2.82, 4.87, 28.13], [-6.17, 5.91, 26.89], [-4.23, 4.02, 26.9], [-2.65, 5.88, 26.16], [-4.59, 7.77, 26.15], [-2.87, 3.48, 24.9], [-4.85, 5.29, 24.9], [-3.0, 7.49, 24.91], [-6.0, 6.96, 24.9], [-4.6, 7.76, 23.65], [-2.65, 5.9, 23.68], [-4.24, 4.07, 22.88], [-6.21, 5.91, 22.87], [-5.95, 8.34, 21.62], [-3.98, 6.54, 21.65], [-5.81, 4.36, 21.59], [-2.82, 4.82, 21.7], [-6.29, 5.95, 20.36], [-4.2, 4.02, 20.37], [-2.76, 5.66, 19.76], [-4.62, 7.94, 19.71]], "largest_force_eV_per_A": 0.062}, "run_times": ["structure search with the learned potential PET-MAD and D3 (236 atoms): 1,299 s on 16 vCPUs (AMD EPYC).", "r²SCAN+rVV10 relaxation of a slab in our DFT code, 7 runs (108 to 236 atoms): 90 to 3,388 s each on 16 vCPUs (AMD EPYC, Intel Xeon).", "r²SCAN+rVV10 single point of a slab in our DFT code, 3 runs (236 atoms): 560 to 655 s each on 60 vCPUs (Intel Xeon).", "r²SCAN+rVV10 single point of a slab in our DFT code, 4 runs (108 to 128 atoms): 79 to 251 s each on 16 vCPUs (AMD EPYC, Intel Xeon)."]}